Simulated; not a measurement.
{"formula": "Pt6InBi", "space_group": "P4/mmm", "property": "electric field gradients and quadrupole couplings", "method": {"name": "r²SCAN", "program": "dft", "known_error": "These runs use's own PAW data, which differ from the ground state's."}, "notes": ["Spin–orbit coupling is left out, which can move the gradients at and beside Pt, In and Bi. In our tests it moved some heavy elements' by next to nothing, and Bi's in Bi₂Se₃ by over half."], "structure": {"cell": {"a": 4.065, "c": 8.162}, "sites": [["Pt", "1a", 0, 0, 0], ["Pt", "1b", 0, 0, 0.5], ["Pt", "4i", 0, 0.5, 0.2415], ["In", "1c", 0.5, 0.5, 0], ["Bi", "1d", 0.5, 0.5, 0.5]], "relaxed_in": "r²SCAN", "starting_structure": "a calculated one from the Alexandria database"}, "values": {"sites": {"Pt1": {"Vzz_1e21_V_per_m2": -9.81, "asymmetry": 0.0}, "Pt2": {"Vzz_1e21_V_per_m2": -24.0, "asymmetry": 0.0}, "Pt3": {"Vzz_1e21_V_per_m2": -16.0, "asymmetry": 0.02}, "In": {"Vzz_1e21_V_per_m2": -0.59, "asymmetry": 0.0, "isotope": "115In", "quadrupole_coupling_size_MHz": 11.0, "highest_NQR_line_MHz": 1.84}, "Bi": {"Vzz_1e21_V_per_m2": 5.01, "asymmetry": 0.0, "Vzz_axis": "along c", "isotope": "209Bi", "quadrupole_coupling_size_MHz": 51.1, "highest_NQR_line_MHz": 8.52}}}, "ground_state": {"method": "r²SCAN", "program": "dft", "energy_above_hull_meV_per_atom": 44, "magnetic_order": "none"}, "notes_on_the_results": {"notes": ["The gradients are for atoms at rest. Vzz is the tensor's principal value of largest size. A coupling is the size of eQVzz/h, for the isotope's tabulated quadrupole moment Q (Stone, IAEA, INDC(NDS)-0833, 2021, and for Bi arXiv:2503.19488). A site's number counts its element's sites in the structure's order.", "By Löwdin's projections in the DFT code, Bi's p orbital along the axis of Vzz holds 0.95 electrons, and the two across it 0.98 each on average. These counts move charge from anions to cations, so they compare only between sites with like neighbours, and to about 0.03 electron. In our tests an imbalance of under 0.2 electron followed the gradient poorly.", "The gradient at Pt1, Pt2 and Pt3 is what is left of large parts that cancel.", "At Pt1, Pt2, Pt3 and In, a coarser mesh of k-points may change the gradient by up to a quarter, or by 0.04 × 10²¹ V/m² where it is small.", "We haven't compared a gradient at Pt1, Pt2 and Pt3 with measurement, so the known error doesn't cover it."]}, "run_times": {"this_property": ["r²SCAN single point with electric field gradients (8 atoms, 2,744 k-points): 49 s on 4 vCPUs (Intel Xeon).", "r²SCAN single point with electric field gradients on a coarser k-mesh as a check (8 atoms, 1,352 k-points): 23 s on 4 vCPUs (Intel Xeon).", "r²SCAN single point (8 atoms, 648 k-points): 18 s on 4 vCPUs (AMD EPYC).", "Together these used 6.0 vCPU-minutes."]}}